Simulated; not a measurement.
{"formula": "Sm3Cu4Ge4", "space_group": "Immm", "property": "relaxed structure and formation energy", "method": {"name": "r²SCAN", "program": "our DFT code", "known_error": "On compounds of trivalent lanthanides with 4f in the core in our tests, it missed measured volumes by 1.5% and five formation enthalpies by 0.1 eV per atom on average. Its competing phases and elements may have used one too. Put on one zero, their energies agreed within 0.13 meV per atom in nine of ten, but about one magnetic run in fifty ended in another state."}, "notes": ["A learned potential took the relaxation's first steps, and DFT finished it. No distortion of lower symmetry was looked for, except any that an order of spins or orbitals brings, so the crystal may be unstable against one.", "The hull is built from a list of measured and predicted phases of these elements, in the same method. Most of those were relaxed by a learned potential and then loosely by DFT, which in a few left the potential's cell as it was.", "The states at the Fermi level are averaged over about 0.1 eV.", "A label such as Sm1 counts that element's sites, in the structure's order.", "The formation energy is relative to rhombohedral Sm, fcc Cu and diamond Ge.", "Our list of phases has no other structure of this formula, so none was compared.", "Sm is calculated as trivalent, with its 4f electrons held in the core, so their moment and levels are left out. Its PAW file is pslibrary's, regenerated with an added f projector that was set by agreement with VASP.", "Holding 4f in the core leaves false steps in formation energy from one lanthanide to the next. The energy above the hull mostly cancels these steps. A frozen 4f shell overstates the lanthanides' contraction. In our r²SCAN tests against measured cells, insulators' volumes were typically 2% too large with Pr or Nd and 1 to 2% too small with Dy to Tm, against 0.5% too large with Y, La or Lu."], "structure": {"cell": {"a": 4.255, "b": 6.663, "c": 14.108}, "sites": [["Sm", "2a", 0, 0, 0], ["Sm", "4j", 0.5, 0, 0.3673], ["Cu", "8l", 0, 0.3139, 0.3334], ["Ge", "4h", 0, 0.1886, 0.5], ["Ge", "4i", 0, 0, 0.2162]], "relaxed_in": "r²SCAN", "before_relaxation": {"source": "a calculated one from the Materials Project", "space_group": "Immm", "cell": {"a": 4.298, "b": 6.701, "c": 14.221}, "sites": [["Sm", "2a", 0, 0, 0], ["Sm", "4j", 0.5, 0, 0.3686], ["Cu", "8l", 0, 0.3113, 0.3317], ["Ge", "4h", 0, 0.1903, 0.5], ["Ge", "4i", 0, 0, 0.2153]]}}, "values": {"formation_energy_eV_per_atom": -0.684, "energy_above_hull_meV_per_atom": 0, "band_gap_eV": 0.0, "states_at_fermi_level_per_eV_per_atom": 0.2, "unenhanced_sommerfeld_coefficient_mJ_per_K2_per_mol_of_atoms": 0.48, "density_g_per_cm3": 8.27, "volume_Å3_per_atom": 18.18, "magnetic_order_without_4f_moments": "none", "dimensions_of_bonding": 3, "is_polar": false, "nearest_neighbours_Å": {"Cu–Cu": 2.48, "Cu–Ge": 2.49, "Sm–Ge": 2.97}, "neighbours": {"Sm1": "6 Ge (4 at 2.97 and 2 at 3.05 Å), 8 Cu at 3.40 Å and 4 Sm at 3.82 Å", "Sm2": "6 Ge (2 at 3.01 and 4 at 3.10 Å), 6 Cu (4 at 3.02 and 2 at 3.09 Å) and 3 Sm (1 at 3.74 and 2 at 3.82 Å) [2 more Ge at 3.53 Å]", "Cu": "1 Cu at 2.48 Å, 4 Ge (1 at 2.49, 2 at 2.56 and 1 at 2.67 Å) and 5 Sm (2 at 3.02, 1 at 3.09 and 2 at 3.40 Å) [2 more Cu at 3.28 Å]", "Ge1": "2 Cu at 2.49 Å, 1 Ge at 2.51 Å and 6 Sm (2 at 2.97 and 4 at 3.10 Å)", "Ge2": "6 Cu (4 at 2.56 and 2 at 2.67 Å) and 3 Sm (2 at 3.01 and 1 at 3.05 Å) [2 more Sm at 3.53 Å]"}, "lowest_mixture_of_other_formulas": [{"formula": "SmCuGe", "space_group": "P6_3/mmc", "share_of_atoms": 0.545, "formation_energy_eV_per_atom": -0.763, "structure_is_by_analogy": true}, {"formula": "SmCu2Ge2", "space_group": "I4/mmm", "share_of_atoms": 0.455, "formation_energy_eV_per_atom": -0.585, "structure_is_from": "the Materials Project"}], "energy_above_that_mixture_meV_per_atom": -2}, "notes_on_the_results": {"notes": ["The relaxed crystal is itself among the listed phases, one from the Materials Project, and the Materials Project or the COD lists a sample in its space group.", "No lower state came from starting with parallel spins."]}, "run_times": {"relaxation_and_ground_state": ["The learned potential PET-OMat, first guess at the structure, which DFT may not use (11 atoms): 8 s on 4 vCPUs (Intel Xeon).", "Our DFT code, r²SCAN single point, 5 runs (11 atoms): from 13 s (160 k-points, light settings) to 29 s (480 k-points) on 4 vCPUs (AMD EPYC), summing to 93 s.", "Our DFT code, r²SCAN relaxation (11 atoms, 192 k-points, 5 steps): 10 s on 16 vCPUs (AMD EPYC).", "Our DFT code, r²SCAN single point with band energies (11 atoms, 240 k-points, bands at 193 k-points): 13 s on 16 vCPUs (AMD EPYC).", "Together these used 13 vCPU-minutes."]}}